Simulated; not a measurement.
{"formula": "ErCoSi2", "space_group": "Cmcm", "property": "orbital make-up of the electronic states", "method": {"name": "r²SCAN, with Löwdin's projections of the states", "program": "our DFT code", "known_error": "In our tests on 61 crystals, our DFT code and VASP agreed within 0.05 eV on a centre and 1 point on a share nine times in ten, but another choice of orbitals often changes a share by 10 to 60% of itself, and typically moves a centre by 0.1 eV, or by 0.3 for an early metal's d and 0.7 for a metal's p."}, "notes": ["Our DFT code projects the states on free atoms' orbitals, made orthogonal by Löwdin's method, and our own script averages over energy, so counts and shares are approximate.", "A shell's centre is the mean energy of the middle 80% of its filled states, over all its element's atoms, and its marks are the means around their 10% and 90% points. Its count includes its share of the bonds, so a formally empty shell has one too.", "Energies are from the Fermi level, and states are counted down to −12 eV, or −17 for Er 5d and Si 3p. A shell may have gaps between its marks, so its centre is a mean and needn't be a level. Weight in a distant band can pull a mark far out, and the centre too.", "Densities of states are of both spins, and are converged to about 5%, except beside narrow peaks and in dips. Those at the Fermi level are averaged over about 0.1 eV, so beside a steep edge they take in its tail.", "The rest of the states lies in shells that aren't named, such as most elements' outer s, or in no orbital, as between the atoms. Most metals' empty p shells aren't projected on, so their neighbours' counts and shares take in part of that weight.", "The d shell of Er is wide enough to take in part of the neighbours' states, so its weight in the filled states and at the Fermi level can be too high.", "The remaining notes are on the crystal's structure and ground state.", "Er is calculated as trivalent, with its 4f electrons held in the core, so their moment and levels are left out. Its PAW file is pslibrary's, regenerated with an added f projector that was set by agreement with VASP.", "r²SCAN puts the magnetic metals Cr, Fe and Co too low in energy beside many of their compounds, so one that has been made can seem unstable, most of all where that element is among its competing phases."], "structure": {"cell": {"a": 3.967, "b": 16.171, "c": 3.924}, "sites": [["Er", "4c", 0, 0.109, 0.25], ["Co", "4c", 0, 0.3218, 0.25], ["Si", "4c", 0, 0.4574, 0.25], ["Si", "4c", 0, 0.7501, 0.25]], "relaxed_in": "r²SCAN", "starting_structure": "a calculated one from the Materials Project"}, "values": {"filled_shells": {"Er 5d": {"electrons_per_atom": 2.3, "centre_eV": -3.03, "lower_mark_eV": -8.4, "upper_mark_eV": -0.4}, "Co 3d": {"electrons_per_atom": 8.1, "centre_eV": -1.79, "lower_mark_eV": -3.8, "upper_mark_eV": -0.6}, "Si 3p": {"electrons_per_atom": 2.9, "centre_eV": -3.74, "lower_mark_eV": -7.6, "upper_mark_eV": -1.0}}, "states_at_the_fermi_level_per_eV_per_atom": 0.43, "mean_states_per_eV_per_atom_in_ranges_from_the_fermi_level": {"−1.5 to 0 eV": 0.95, "−0.3 to 0 eV": 0.52, "0 to 0.3 eV": 0.39, "0 to 1.5 eV": 0.31}, "shares_at_the_fermi_level_percent": {"Co 3d": 38, "Er 5d": 27, "Si 3p": 24, "the rest": 11}, "states_at_the_fermi_level_per_eV_per_atom_of_its_element": {"Er 5d": 0.47, "Co 3d": 0.66, "Si 3p": 0.2}}, "ground_state": {"method": "r²SCAN", "program": "our DFT code", "energy_above_hull_meV_per_atom": 2, "magnetic_order_without_4f_moments": "none"}, "notes_on_the_results": {"notes": ["Within 1.5 eV of the Fermi level the density of states, per eV and atom and averaged over about 0.1 eV, is highest (1.77) at −1.35 eV. It stays above half of that from −1.93 to −1.07 eV, which reaches beyond those 1.5 eV. Within 1.5 eV of the Fermi level it is lowest (0.20) at +1.20 eV."]}, "run_times": {"this_property": ["Our DFT code, r²SCAN single point with density of states (8 atoms, 9×9×9 k-mesh, 17×17×17 k-mesh for the density of states): 25 s on 16 vCPUs (AMD EPYC)."]}}